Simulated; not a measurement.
{"formula": "Ti2Rh6H", "space_group": "Fm-3m", "property": "optical response and colour of a metal", "method": {"name": "r²SCAN", "program": "dft", "known_error": "In our tests on 21 metals, its reflectance near 633 nm missed the measured one by 4 percentage points in the median, but by 19 to 28 in copper, TiN and AuAl₂, and in an earlier test by 38 in VN."}, "notes": ["The spectrum is that of independent particles, without local fields or spin–orbit coupling. The free electrons' damping isn't calculated, but taken as 0.1 eV. The transitions between bands are smeared by 0.1 eV, and their lifetimes, which would smooth peaks and dips, are left out.", "A reflectance is a flat surface's at normal incidence, and the colour is that of its mirror reflection in daylight. They and ε are means over polarisations. The film is free-standing and has that mean ε, and the sunlight is AM1.5G. The sphere is far smaller than the wavelength, and a value for a range is a mean over photon energy. The dip is the lowest clear local minimum from 390 to 750 nm, and its place is only rough.", "The lowest plasmon is taken as the first energy at which ε₁ rises through zero with an ε₂ under 2, or under 5 if that zero is sharp. The strongest peak of energy loss can lie far higher. Over 8 eV ε₁ often grazes zero, so the plasmon can be many eV wide, and another zero could have counted. Its energy hasn't been tested against measurement."], "structure": {"cell": {"a": 7.691}, "sites": [["Ti", "8c", 0.25, 0.25, 0.25], ["Rh", "24e", 0.2525, 0, 0], ["H", "4a", 0, 0, 0]], "relaxed_in": "r²SCAN", "starting_structure": "a calculated one, made by putting other elements into a structure from the Materials Project or the Crystallography Open Database and relaxing it with the learned potential PET-OMat"}, "values": {"unscreened_plasma_energy_of_free_electrons_eV": 5.68, "lowest_plasmon_eV": 9.27, "interband_onset_eV": null, "reflectance_percent": {"450 nm": 73, "550 nm": 65, "633 nm": 68, "650 nm": 68}, "permittivity_at_633_nm": {"ε1": -2.7, "ε2": 50}, "dip_in_reflectance": {"wavelength_nm": 510, "reflectance_percent": 62}, "interband_ε2": {"0.5 eV": 11, "0.75 eV": 41, "1 eV": 45, "1.25 eV": 36, "1.5 eV": 40, "2 eV": 46, "3 eV": 27, "5 eV": 7.3}, "plasmonic_quality_−ε1/ε2_at_633_nm": 0.05, "colour_CIELAB": {"L*": 84, "a*": 4, "b*": -5, "C*": 6}, "sunlight_absorbed_by_an_opaque_piece_percent": 35, "daylight_through_a_10_nm_film_percent": 9, "absorption_of_a_small_sphere_in_water_um2_per_um3": {"400 to 700 nm": 6.4, "700 to 1350 nm": 2.9}, "mean_interband_ε2_from_800_to_2500_nm": 37}, "ground_state": {"method": "r²SCAN", "program": "dft", "energy_above_hull_meV_per_atom": 0, "magnetic_order": "none"}, "notes_on_the_results": {"notes": ["The mean ε₁ first rises through zero at 0.66 eV, but with an ε₂ of 38 that is too damped to count as a plasmon. The lowest zero that is sharp, or has little loss, is the plasmon at 9.27 eV.", "Up to 8 eV, the mean ε₂ of the transitions between bands has local peaks of 47 at 0.9 eV, 57 at 1.8 eV and 49 at 2.6 eV. It is already over 1 at 0.3 eV, the lowest energy that is looked at, so no onset is given. A clear window, in which it stays under 1 just above the plasmon, is looked for only where the plasmon lies under 5 eV.", "Between 0.5 and 5 eV, a small sphere of it in water absorbs with its most prominent peak at 2.40 eV, where its cross-section for each volume is 7.2 μm² per μm³ and ε is 0.49 + 35i. By 5 eV that cross-section has risen further, to 58. The sphere's plasmon needs ε₁ near −3.5 and a small ε₂."]}, "run_times": {"this_property": ["r²SCAN single point with independent-particle optics (9 atoms, 8×8×8 k-mesh, 143 bands, k·p interpolation between the k-points): 58 s on 4 vCPUs (Intel Xeon)."]}}